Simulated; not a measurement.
{"formula": "Rb3PbF6", "space_group": "P2_1/c", "property": "relaxed structure and formation energy", "method": {"name": "r²SCAN", "program": "dft", "known_error": "On oxides and halides in our tests, it missed measured formation enthalpies by 0.07 eV per atom and volumes by 1% on average. Its competing phases and elements may have used any of our builds. Put on one zero, their energies agreed within 0.13 meV per atom in nine of ten, but about one magnetic run in fifty ended in another state."}, "notes": ["A learned potential took the relaxation's first steps, and DFT finished it. No distortion of lower symmetry was looked for, except any that an order of spins or orbitals brings, so the crystal may be unstable against one.", "The values with spin–orbit coupling rest on a further run, with no atom moved and the spins started along c. All the others leave it out. In our tests on four compounds of Pb, formation energies lay 0.12 eV per atom below measured enthalpies on average without the coupling, and 0.03 below with it.", "The hull is built from a list of measured and predicted phases of these elements, in the same method. Most of those were relaxed by a learned potential and then loosely by DFT, which in a few left the potential's cell as it was.", "Without spin–orbit coupling, which lowers free atoms of Tl, Pb, Bi and Po, the cohesive energy is too high.", "A label such as Rb1 counts that element's sites, in the structure's order.", "The formation energy is relative to bcc Rb, fcc Pb and F₂ molecules.", "Our list of phases has no other structure of this formula, so none was compared.", "Its gap is called direct or indirect in the zone of the magnetic cell, which is twice as large as the crystal's primitive cell and folds its bands.", "r²SCAN can choose the wrong magnetic order, or give one to a crystal that really has none."], "caution": "Some of these results are doubtful; see the notes after them.", "values": {"formation_energy_eV_per_atom": -2.683, "energy_above_hull_meV_per_atom": 46, "cohesive_energy_eV_per_atom": 3.72, "band_gap_eV": 0.56, "gap_is_direct": false, "least_direct_gap_eV": 0.57, "density_g_per_cm3": 4.49, "volume_Å3_per_atom": 21.37, "magnetic_order": "antiferromagnetic", "kind_of_order_is_decided_in_this_method": false, "net_moment_μB_per_formula_unit": 0.0, "formation_energy_with_spin_orbit_eV_per_atom": -2.65, "band_gap_with_spin_orbit_eV": 0.56, "dimensions_of_bonding": 3, "is_polar": false, "nearest_neighbours_Å": {"Pb–F": 2.24, "Rb–F": 2.71}, "neighbours": {"Rb1": "6 F (2 at 2.71, 2 at 2.75 and 2 at 2.79 Å) [RbF₆ octahedron, angles 83 to 97°]", "Rb2": "8 F at 2.79 to 3.56 Å [1 more F at 4.02 Å]", "Pb": "6 F (2 at 2.24, 2 at 2.25 and 2 at 2.26 Å) [PbF₆ octahedron]", "F1": "1 Pb at 2.24 Å and 4 Rb at 2.71 to 3.30 Å", "F2": "1 Pb at 2.26 Å and 4 Rb (3 at 2.79 to 2.99 and 1 at 3.56 Å)", "F3": "1 Pb at 2.25 Å and 3 Rb (1 at 2.75, 1 at 2.79 and 1 at 2.83 Å)"}, "shortest_distances_of_other_pairs_Å": {"Rb–Rb": 3.84, "Rb–Pb": 3.89}, "lowest_mixture_of_other_formulas": [{"formula": "Rb2PbF5", "space_group": "Pmc2_1", "share_of_atoms": 0.8, "formation_energy_eV_per_atom": -2.694, "structure_is_by_analogy": true}, {"formula": "RbF", "space_group": "Fm-3m", "share_of_atoms": 0.2, "formation_energy_eV_per_atom": -2.87, "structure_is_from": "the Materials Project"}], "energy_above_that_mixture_meV_per_atom": 46}, "structure": {"cell": {"a": 6.602, "b": 6.91, "c": 11.381, "beta": 124.59}, "sites": [["Rb", "2a", 0, 0, 0], ["Rb", "4e", 0.2262, 0.0554, 0.7458], ["Pb", "2d", 0.5, 0, 0.5], ["F", "4e", 0.177, 0.1793, 0.4504], ["F", "4e", 0.2554, 0.7362, 0.4276], ["F", "4e", 0.3924, 0.058, 0.2772]], "relaxed_in": "r²SCAN", "before_relaxation": {"source": "a calculated one from the Alexandria database", "space_group": "P2_1/c", "cell": {"a": 6.716, "b": 6.996, "c": 11.619, "beta": 124.66}, "sites": [["Rb", "2a", 0, 0, 0], ["Rb", "4e", 0.2282, 0.0514, 0.7448], ["Pb", "2d", 0.5, 0, 0.5], ["F", "4e", 0.1774, 0.1786, 0.4517], ["F", "4e", 0.2557, 0.7357, 0.4273], ["F", "4e", 0.3914, 0.0595, 0.278]]}}, "notes_on_the_results": {"notes": ["The relaxed crystal is itself among the listed phases, one from Alexandria.", "The magnetic order is undecided, since the lowest states are too close to rank with confidence.", "The gap depends on the order: in r²SCAN and on the same k-points, another state, with a net moment of 1.0 μB per formula unit, has a gap that is 0.24 eV narrower.", "Spin–orbit coupling changes the gap by at most a third, and on average narrows the direct gaps by under a third of the least one, so the bands are taken not to be inverted by it. Its band edges weren't searched for again with spin–orbit coupling, so its gap with that may be too wide.", "Where a spin is spread over several atoms, as here, the gap in r²SCAN was typically about half of HSE06's in our tests.", "By the formula's charges, its Pb has a partly filled s shell, so in the real crystal those ions may split into two valences, and have no moments. In our tests the lowest forms of BaBiO₃, SrBiO₃ and BiO₂ had two Bi sites and no moments."]}, "run_times": {"relaxation_and_ground_state": ["The learned potential PET-MAD, first guess at the structure, which DFT may not use (20 atoms): 11 s on 4 vCPUs (AMD EPYC).", "r²SCAN single point, 2 runs (20 atoms): 14 s (36 k-points, light settings) and 26 s (24 k-points, spin-polarised) on 4 vCPUs (Intel Xeon).", "r²SCAN single point, 15 runs (spin-polarised): from 4 s (20 atoms, 32 k-points, light settings) to 46 s (40 atoms, 48 k-points) on 16 vCPUs, summing to 4.5 min.", "r²SCAN relaxation (20 atoms, 48 k-points, spin-polarised, 4 steps): 19 s on 16 vCPUs (Intel Xeon).", "r²SCAN single point with band energies, 3 runs (40 atoms, spin-polarised): from 39 s (48 k-points, bands at 48 k-points) to 78 s (48 k-points, bands at 20 k-points) on 16 vCPUs, summing to 2.6 min.", "r²SCAN+SOC single point with band energies (40 atoms, 18 k-points, bands at 12 k-points): 44 s on 16 vCPUs (AMD EPYC).", "Together these used 2.2 vCPU-hours."]}}